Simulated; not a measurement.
{"material": "amorphous SiO₂/largely crystalline HfO₂ with an oxide layer of 50% Al and 50% Mg, at 3.6×10¹⁴ cations/cm²", "family": "thinner and thicker dipole layers between amorphous silica and largely crystalline hafnia", "design": {"dopant": "Mg", "codopant": "Al", "share": 50, "cations": 4}, "added_cations_1e14_per_cm2": {"Al": 1.81, "Mg": 1.81}, "method": "Learned potentials made this structure. NEP89 quenched the two films, and PET-MAD relaxed them, and then, with every mass set to 25 u, melted the middle of the stack at 5000 K, held it at 3200 K for 4.5 ps, cooled it to 1400 K in 9 ps and then to 100 K, and relaxed it. r²SCAN at 500 eV (PAW, Γ point, dipole correction) then relaxed it for up to 12 steps, towards 0.12 eV/Å. Atoms tagged 0 stayed where the potentials put them, and those tagged 2 moved as one body. The undoped stacks' and crystalline oxides' values were calculated beforehand in the DFT code, with the same PAW files. A threshold shift is the vacuum step of a blank, which is the same stack with a layer of HfO₂, less this stack's. The blank's layer has as many cations as this one. What HSE06 adds to the blank is taken from a blank with eight. No cell was tested for whether bonds still join the silica to the hafnia.", "check_against_measurements": "At this dose the method failed its check. With La, Al and Y, mean shifts from the blank were 0.165 V off, where predicting no shift gives 0.166, though the three came out in the measured order. From the stack with no layer, which wasn't the check's zero, they were 0.05 V off. The measured values were interpolated or scaled from other doses, and the other elements and quantities are unchecked at this one. Measured with Al alone, in other stacks: +40 mV for each 10¹⁴/cm² (Suarez-Segovia et al., IEEE Electron Device Letters), and +0.12 V for 0.56 nm of its oxide (Zheng et al., IEEE Transactions on Electron Devices, 2022). Measured with Mg alone, in other stacks: −0.2 V (Ritzenthaler et al., ICICDT 2015) and −0.5 V (Sato et al., VLSI Symposium 2008), both at unknown doses.", "limits": "There is no silicon channel, gate metal or fixed charge, and the layer was put at the interface by hand. The potentials have no explicit long-range electrostatics. PET-MAD's energies favour large dipoles more than r²SCAN's do, so it probably exaggerates differences between layers. The slab's free faces can set its gap. The melt's height is fixed by an assumed volume for each oxide, which the added thickness mostly repeats.", "note": "This is one small glass. Its step scatters from glass to glass by 0.6 to 1.2 V, depending on the layer, so only the mean of many is a prediction. A state's shares are as the DFT code divides it among the atoms, and another division would give other shares.", "zero_of_the_shifts": "The blank only adds HfO₂ to HfO₂, which should shift nothing, yet its vacuum step lies 0.21 ± 0.05 V from that of the stack with no layer, for an unknown cause. So the zero of these shifts is unsure by about that much, and those from the blank were mostly more negative than the measured ones. This layer's mean shift is negative from the blank and positive from the stack with no layer, so the calculation doesn't show which way it moves a threshold.", "threshold_shift_of_all_cells_V": {"mean": -0.054, "standard_error": 0.075, "cells": 126, "mean_from_the_stack_with_no_layer": 0.156}, "r2SCAN": {"vacuum_step_hafnia_less_silica_eV": -3.132, "slab_gap_eV": 2.843, "highest_filled_state_shares": {"O": 0.95, "Si": 0.04, "Hf": 0.0, "Al": 0.0, "Mg": 0.02}, "lowest_empty_state_shares": {"O": 0.4, "Si": 0.0, "Hf": 0.6, "Al": 0.0, "Mg": 0.0}, "threshold_shift_V": 2.468, "largest_force_left_eV_per_angstrom": 0.108, "dopants": {"Al": {"effective_coordination_number": 3.93, "oxygen_bond_angstrom": 1.751, "share_of_its_oxygens_on_Si": 0.62, "share_of_its_oxygens_on_Hf": 0.5}, "Mg": {"effective_coordination_number": 3.38, "oxygen_bond_angstrom": 2.019, "share_of_its_oxygens_on_Si": 0.71, "share_of_its_oxygens_on_Hf": 0.57}}, "Si_O_Si_bridges": 42, "oxygens_on_one_Si": 12, "O_O_bonds": 0}, "structure_from_the_learned_potentials": {"cell_angstrom": [10.5, 10.5, 27.0], "elements": "O O O O O O O O O Si O O Si Si O Si Si Si O O O O O O O Si O O O O O Si O O O O O O O O O O Si Si Si O Si O O O Si O O O Si Si O O Si Si Si O Si O Si Si O O Si O Si Si O Hf O O Hf Hf Hf O O Hf Hf O O O O Hf O O O O Hf Hf Hf Hf Hf O O O O Hf Hf O O O Hf O Hf O O O Hf Hf O O Hf O O Hf O Hf O O O Hf Hf O O O O O O Hf O O O O O O O O O O O O Al Mg Al O O O Mg", "tags": "011011101101010001010010001001110010000111001101111111010001000001001111211122121221111211221111112221122222122211212222221212211111221222121111111111111", "positions_angstrom": [[2.528, 2.356, 7.675], [2.565, 7.933, 11.129], [9.21, 0.18, 10.452], [9.384, 2.866, 5.402], [1.071, 4.004, 12.792], [9.723, 5.807, 11.894], [7.833, 6.618, 13.817], [5.701, 1.542, 8.061], [4.35, 1.734, 10.275], [2.33, 8.466, 9.594], [9.777, 0.232, 5.672], [9.367, 8.005, 10.278], [1.121, 2.605, 8.449], [8.107, 1.051, 11.288], [4.651, 5.591, 5.133], [5.046, 5.304, 8.287], [5.757, 1.38, 6.448], [9.892, 9.445, 9.66], [10.267, 6.33, 7.488], [4.327, 2.758, 12.593], [6.161, 8.542, 7.79], [0.676, 4.146, 8.293], [3.346, 5.746, 12.227], [8.3, 8.687, 6.121], [2.06, 7.514, 8.273], [2.782, 2.344, 6.057], [3.323, 8.036, 13.864], [6.246, 7.569, 5.347], [6.214, 5.723, 7.255], [7.244, 10.448, 12.154], [1.027, 9.443, 9.73], [8.84, 6.532, 10.738], [2.756, 3.814, 5.369], [6.211, 10.37, 5.973], [7.038, 1.925, 10.355], [10.495, 1.789, 7.608], [9.468, 9.701, 8.127], [2.093, 6.323, 5.964], [4.251, 1.66, 5.835], [3.775, 9.078, 9.13], [1.109, 2.249, 9.978], [6.021, 8.947, 10.328], [6.706, 8.83, 6.293], [8.045, 3.649, 5.989], [2.721, 7.166, 12.579], [2.288, 1.034, 12.237], [3.29, 5.213, 5.951], [5.946, 8.159, 12.794], [9.036, 1.91, 12.343], [4.892, 6.672, 9.193], [1.819, 0.536, 13.776], [5.489, 3.959, 9.177], [4.678, 10.475, 12.156], [7.318, 6.548, 11.261], [1.117, 7.121, 7.002], [3.938, 1.408, 11.827], [1.428, 1.684, 5.408], [7.371, 4.934, 5.161], [9.78, 4.975, 8.254], [0.386, 5.468, 12.909], [6.162, 5.963, 5.65], [6.855, 2.518, 6.012], [9.676, 9.382, 6.556], [8.59, 4.231, 7.429], [10.389, 1.69, 5.976], [5.211, 8.288, 9.086], [3.717, 4.89, 7.482], [0.492, 8.458, 6.311], [5.947, 9.495, 11.851], [9.016, 5.444, 9.573], [5.657, 2.331, 9.483], [6.62, 6.634, 12.756], [3.62, 9.127, 21.867], [3.665, 4.346, 16.455], [10.121, 2.786, 16.437], [7.818, 3.631, 14.868], [1.871, 2.727, 21.437], [1.871, 7.976, 21.435], [1.152, 3.663, 15.032], [7.122, 6.686, 21.804], [5.126, 2.986, 16.695], [3.62, 5.312, 20.336], [5.371, 7.975, 21.436], [0.337, 7.975, 17.267], [1.218, 6.81, 13.136], [5.47, 0.107, 16.138], [7.32, 2.671, 17.807], [0.124, 0.062, 20.336], [8.822, 8.362, 16.011], [2.34, 2.715, 16.654], [0.118, 3.877, 21.86], [5.369, 9.442, 20.047], [1.958, 1.086, 17.668], [5.55, 1.338, 17.698], [5.347, 6.922, 17.633], [10.48, 9.563, 15.95], [6.901, 4.225, 16.63], [6.934, 5.478, 18.26], [0.122, 6.688, 21.803], [3.622, 1.437, 21.809], [1.871, 4.191, 20.045], [7.127, 9.361, 16.467], [3.803, 9.119, 15.46], [8.873, 9.446, 20.043], [1.873, 1.464, 19.855], [8.874, 6.717, 19.849], [8.871, 2.725, 21.43], [0.122, 9.129, 21.861], [9.013, 1.638, 17.584], [7.118, 3.876, 21.856], [5.367, 1.463, 19.849], [7.122, 1.436, 21.8], [8.98, 6.924, 17.679], [1.781, 6.645, 17.73], [5.371, 6.714, 19.852], [0.834, 1.811, 14.223], [5.369, 2.726, 21.43], [8.87, 4.194, 20.042], [8.876, 1.466, 19.847], [0.12, 5.311, 20.335], [1.873, 6.713, 19.852], [7.121, 0.059, 20.334], [8.799, 0.464, 15.864], [3.621, 3.878, 21.863], [3.215, 0.319, 14.52], [7.12, 5.311, 20.335], [3.621, 0.06, 20.341], [0.031, 5.659, 18.293], [7.133, 8.003, 17.952], [5.34, 5.495, 16.183], [3.642, 5.494, 18.214], [3.742, 0.488, 18.242], [1.874, 9.44, 20.043], [8.872, 7.978, 21.432], [7.244, 0.172, 18.116], [3.62, 6.686, 21.807], [0.121, 1.436, 21.807], [5.368, 4.192, 20.041], [1.795, 5.287, 16.293], [7.121, 9.127, 21.86], [8.43, 5.624, 16.321], [0.05, 0.332, 18.078], [5.717, 5.355, 13.117], [5.621, 8.144, 15.918], [1.928, 9.997, 16.495], [3.431, 7.835, 17.135], [4.201, 4.46, 13.015], [0.595, 2.324, 11.756], [8.501, 5.278, 14.608], [10.224, 5.1, 14.408], [0.737, 9.82, 14.112], [3.184, 4.14, 14.534], [8.962, 1.997, 14.343]]}, "structure_after_r2SCAN": {"cell_angstrom": [10.5, 10.5, 27.0], "elements": "O O O O O O O O O Si O O Si Si O Si Si Si O O O O O O O Si O O O O O Si O O O O O O O O O O Si Si Si O Si O O O Si O O O Si Si O O Si Si Si O Si O Si Si O O Si O Si Si O Hf O O Hf Hf Hf O O Hf Hf O O O O Hf O O O O Hf Hf Hf Hf Hf O O O O Hf Hf O O O Hf O Hf O O O Hf Hf O O Hf O O Hf O Hf O O O Hf Hf O O O O O O Hf O O O O O O O O O O O O Al Mg Al O O O Mg", "tags": "011011101101010001010010001001110010000111001101111111010001000001001111211122121221111211221111112221122222122211212222221212211111221222121111111111111", "positions_angstrom": [[2.528, 2.356, 7.675], [2.663, 8.081, 11.049], [9.285, 0.232, 10.421], [9.384, 2.866, 5.402], [1.193, 4.127, 12.671], [9.757, 5.887, 11.884], [7.926, 6.766, 13.73], [5.701, 1.542, 8.061], [4.4, 1.764, 10.22], [2.372, 8.549, 9.505], [9.777, 0.232, 5.672], [9.488, 8.052, 10.263], [1.121, 2.605, 8.449], [8.172, 1.112, 11.211], [4.651, 5.591, 5.133], [5.046, 5.304, 8.287], [5.757, 1.38, 6.448], [9.962, 9.499, 9.63], [10.267, 6.33, 7.488], [4.463, 2.864, 12.495], [6.161, 8.542, 7.79], [0.676, 4.146, 8.293], [3.491, 5.906, 12.14], [8.3, 8.687, 6.121], [2.06, 7.514, 8.273], [2.782, 2.344, 6.057], [3.401, 8.201, 13.765], [6.246, 7.569, 5.347], [6.214, 5.723, 7.255], [7.329, 10.499, 12.086], [1.089, 9.537, 9.659], [8.904, 6.604, 10.691], [2.756, 3.814, 5.369], [6.211, 10.37, 5.973], [7.093, 1.974, 10.301], [10.495, 1.789, 7.608], [9.468, 9.701, 8.127], [2.093, 6.323, 5.964], [4.251, 1.66, 5.835], [3.802, 9.136, 8.998], [1.123, 2.241, 9.968], [5.996, 8.998, 10.297], [6.706, 8.83, 6.293], [8.045, 3.649, 5.989], [2.831, 7.312, 12.474], [2.4, 1.15, 12.148], [3.29, 5.213, 5.951], [6.006, 8.259, 12.762], [9.097, 2.006, 12.24], [4.885, 6.686, 9.192], [1.944, 0.684, 13.668], [5.521, 3.987, 9.181], [4.772, 10.575, 12.157], [7.376, 6.676, 11.183], [1.117, 7.121, 7.002], [4.037, 1.499, 11.773], [1.428, 1.684, 5.408], [7.371, 4.934, 5.161], [9.78, 4.975, 8.254], [0.514, 5.59, 12.794], [6.162, 5.963, 5.65], [6.855, 2.518, 6.012], [9.676, 9.382, 6.556], [8.59, 4.231, 7.429], [10.389, 1.69, 5.976], [5.207, 8.301, 9.057], [3.717, 4.89, 7.482], [0.492, 8.458, 6.311], [6.006, 9.578, 11.796], [9.046, 5.46, 9.584], [5.702, 2.366, 9.444], [6.704, 6.752, 12.681], [3.798, 9.323, 21.665], [3.836, 4.53, 16.251], [10.322, 2.96, 16.339], [7.981, 3.79, 14.718], [2.049, 2.922, 21.235], [2.05, 8.171, 21.232], [1.295, 3.805, 14.914], [7.301, 6.882, 21.601], [5.286, 3.18, 16.548], [3.798, 5.507, 20.134], [5.549, 8.17, 21.233], [0.5, 8.141, 17.078], [1.328, 6.94, 13.008], [5.673, 0.314, 15.928], [7.486, 2.836, 17.602], [0.303, 0.257, 20.134], [8.986, 8.528, 15.832], [2.52, 2.904, 16.516], [0.297, 4.072, 21.658], [5.548, 9.637, 19.845], [2.131, 1.258, 17.476], [5.727, 1.515, 17.492], [5.509, 7.107, 17.433], [10.634, 9.733, 15.788], [7.051, 4.404, 16.454], [7.1, 5.656, 18.07], [0.3, 6.883, 21.601], [3.8, 1.632, 21.607], [2.05, 4.386, 19.843], [7.294, 9.528, 16.276], [3.95, 9.314, 15.298], [9.052, 9.641, 19.841], [2.051, 1.66, 19.653], [9.052, 6.912, 19.647], [9.049, 2.92, 21.228], [0.3, 9.324, 21.659], [9.178, 1.805, 17.416], [7.296, 4.071, 21.654], [5.546, 1.658, 19.647], [7.3, 1.631, 21.598], [9.152, 7.098, 17.476], [1.957, 6.828, 17.53], [5.549, 6.909, 19.649], [0.936, 1.943, 14.111], [5.548, 2.921, 21.228], [9.049, 4.389, 19.84], [9.055, 1.661, 19.645], [0.299, 5.506, 20.133], [2.052, 6.908, 19.649], [7.3, 0.255, 20.132], [8.956, 0.644, 15.698], [3.799, 4.074, 21.66], [3.338, 0.543, 14.443], [7.298, 5.506, 20.132], [3.799, 0.256, 20.138], [0.21, 5.84, 18.101], [7.304, 8.18, 17.764], [5.505, 5.686, 15.99], [3.814, 5.684, 18.023], [3.918, 0.666, 18.038], [2.052, 9.635, 19.841], [9.051, 8.173, 21.229], [7.411, 0.343, 17.934], [3.799, 6.881, 21.604], [0.3, 1.632, 21.604], [5.547, 4.388, 19.838], [1.97, 5.469, 16.11], [7.3, 9.322, 21.658], [8.604, 5.78, 16.156], [0.223, 0.503, 17.899], [5.844, 5.442, 13.03], [5.766, 8.336, 15.753], [2.079, 10.147, 16.337], [3.6, 8.039, 16.984], [4.329, 4.572, 12.862], [0.638, 2.425, 11.719], [8.667, 5.427, 14.441], [10.39, 5.244, 14.314], [0.887, 9.949, 13.962], [3.318, 4.27, 14.369], [9.024, 2.129, 14.187]]}, "run_times": ["melt and quench of 2 cells with the learned potential PET-MAD, 64 runs (153 atoms): 1,910 to 5,342 s each on 4 vCPUs (AMD EPYC, Intel Xeon).", "r²SCAN relaxation, 128 runs (153 atoms): 105 to 599 s each on 16 vCPUs (AMD EPYC, Intel Xeon).", "HSE06 single point, 3 runs (153 atoms): 315 to 392 s each on 16 vCPUs (AMD EPYC)."]}